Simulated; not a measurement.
{"formula": "RbK2InCl4", "space_group": "P2/m", "property": "refractive index and optical absorption", "method": {"name": "r²SCAN+rVV10 by independent particles, moved to HSE06's gap, without excitons, local fields, phonons or spin–orbit coupling", "program": "dft", "known_error": "In our tests on 54 crystals with direct gaps over 1.2 eV, it missed the refractive index measured below the gap by 3% on average, while Abbe numbers were about a quarter too high, and absorption near the edge was often only half the measured."}, "notes": ["The onsets rest on HSE06's gap, which is too narrow in such halides, and leave out excitons, which lower a real edge and so take back part of that error. In our tests on five, that gap lay from 1.5 eV under the measured edge of absorption to 0.3 above it.", "Coordinates of k are in the reciprocal axes of the conventional cell.", "The remaining notes are on the crystal's structure and ground state.", "The gap of a halide in r²SCAN+rVV10 is typically 25 to 35% too narrow, by our tests."], "structure": {"cell": {"a": 7.714, "b": 4.464, "c": 7.82, "beta": 109.2}, "sites": [["Rb", "1a", 0, 0, 0], ["K", "1f", 0, 0.5, 0.5], ["K", "1g", 0.5, 0, 0.5], ["In", "1e", 0.5, 0.5, 0], ["Cl", "2m", 0.2492, 0, 0.7394], ["Cl", "2n", 0.2574, 0.5, 0.2618]], "relaxed_in": "r²SCAN+rVV10", "starting_structure": "a calculated one from the Alexandria database"}, "values": {"refractive_index_at_long_wavelengths": 1.72, "electronic_permittivity": 2.95, "refractive_index_at_589_nm": 1.76, "birefringence_at_long_wavelengths": 0.005, "birefringence_at_589_nm": 0.004, "abbe_number": 22, "onset_of_direct_absorption_at_1_per_μm_eV": 4.4, "onset_above_band_gap_eV": 0.13, "onset_of_direct_absorption_at_10_per_μm_eV": 4.57, "direct_absorption_at_589_nm_per_μm": 0, "efficiency_of_an_ideal_solar_cell_0.5_μm_thick_by_direct_absorption_percent": 0.0}, "ground_state": {"method": "r²SCAN+rVV10", "program": "dft", "energy_above_hull_meV_per_atom": 53, "magnetic_order": "none"}, "notes_on_the_results": {"notes": ["Every transition is moved up by 0.61 eV, which makes the least direct gap 4.37 eV, as in HSE06. The band gap in HSE06 is 4.27 eV, and without phonons nothing is absorbed between the two.", "The transition across r²SCAN+rVV10's least direct gap, at the zone-boundary point k = (0.5, 0, 0), is allowed: its Kane energy 2|p|²/m is 1.53 eV, as a mean over polarisations.", "Some polarisation reaches 1 per μm at 4.37 eV, and at 4.54 eV all of them do, a spread of 0.16 eV. The first polarisation lies nearly perpendicular to the bc plane and the last along b, 90° apart.", "Up to 11 eV, the mean ε₂, smoothed by 0.1 eV, has peaks of 3.3 at 5.2 eV, 3.6 at 7.0 eV, 2.5 at 8.5 eV and 2.3 at 10.3 eV."]}, "run_times": {"this_property": ["HSE06 single point with band energies (8 atoms, 30 k-points, bands at 9 k-points): 8 s on 16 vCPUs (AMD EPYC).", "r²SCAN+rVV10 single point with independent-particle optics (8 atoms, 80 k-points, 79 bands, k·p interpolation between the k-points): 47 s on 4 vCPUs (Intel Xeon).", "r²SCAN+rVV10 single point with independent-particle optics (8 atoms, 80 k-points, 1 k-point for the optics, 22 empty bands): 27 s on 4 vCPUs (Intel Xeon).", "Together these used 7.1 vCPU-minutes."]}}